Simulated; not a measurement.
{"formula": "Sr9In3O2", "space_group": "P-3m1", "property": "relaxed structure and formation energy", "method": {"name": "r²SCAN", "program": "dft", "known_error": "On alloys and other crystals with few anions or none in our tests, it missed measured formation enthalpies by 0.05 eV per atom and volumes by 1.5% on average. Its competing phases and elements may have used one too. Put on one zero, their energies agreed within 0.13 meV per atom in nine of ten, but about one magnetic run in fifty ended in another state."}, "notes": ["A learned potential took the relaxation's first steps, and DFT finished it. No distortion of lower symmetry was looked for, except any that an order of spins or orbitals brings, so the crystal may be unstable against one.", "The hull is built from a list of measured and predicted phases of these elements, in the same method. Most of those were relaxed by a learned potential and then loosely by DFT, which in a few left the potential's cell as it was.", "The states at the Fermi level are averaged over about 0.1 eV.", "A label such as Sr1 counts that element's sites, in the structure's order.", "Our list of phases has no other structure of this formula, so none was compared.", "r²SCAN can give a metal moments that are too large, or that the real one lacks, and can choose the wrong order."], "values": {"formation_energy_eV_per_atom": -1.114, "energy_above_hull_meV_per_atom": 29, "cohesive_energy_eV_per_atom": 3.19, "band_gap_eV": 0.0, "states_at_fermi_level_per_eV_per_atom": 0.63, "unenhanced_sommerfeld_coefficient_mJ_per_K2_per_mol_of_atoms": 1.48, "density_g_per_cm3": 4.37, "volume_Å3_per_atom": 31.6, "magnetic_order": "antiferromagnetic", "kind_of_order_is_decided_in_this_method": true, "net_moment_μB_per_formula_unit": 0.0, "dimensions_of_bonding": 3, "is_polar": false, "nearest_neighbours_Å": {"Sr–O": 2.52, "Sr–In": 3.71}, "neighbours": {"Sr1": "2 O at 2.63 Å (180° apart), 8 Sr (4 at 3.63 and 4 at 3.73 Å) and 4 In (2 at 3.73 and 2 at 3.76 Å)", "Sr2": "1 O at 2.52 Å, 4 Sr (2 at 3.58 and 2 at 3.63 Å) and 4 In (1 at 3.71, 2 at 3.74 and 1 at 3.75 Å)", "In1": "12 Sr (6 at 3.71 and 6 at 3.73 Å) [cuboctahedron]", "In2": "12 Sr (6 at 3.74, 3 at 3.75 and 3 at 3.76 Å) [cuboctahedron]", "O": "6 Sr (3 at 2.52 and 3 at 2.63 Å) [OSr₆ octahedron]"}, "lowest_mixture_of_other_formulas": [{"formula": "Sr28In11", "space_group": "Imm2", "share_of_atoms": 0.464, "formation_energy_eV_per_atom": -0.388, "structure_is_from": "the Materials Project"}, {"formula": "Sr3InO", "space_group": "Pm-3m", "share_of_atoms": 0.417, "formation_energy_eV_per_atom": -1.462, "structure_is_from": "OQMD"}, {"formula": "SrO", "space_group": "Fm-3m", "share_of_atoms": 0.119, "formation_energy_eV_per_atom": -2.976, "structure_is_from": "the Materials Project"}], "energy_above_that_mixture_meV_per_atom": 29}, "structure": {"cell": {"a": 7.467, "c": 9.16}, "sites": [["Sr", "3e", 0.5, 0, 0], ["Sr", "6i", 0.1735, 0.8265, 0.3228], ["In", "1a", 0, 0, 0], ["In", "2d", "1/3", "2/3", 0.6641], ["O", "2d", "1/3", "2/3", 0.1649]], "relaxed_in": "r²SCAN", "before_relaxation": {"source": "a calculated one from the Alexandria database", "space_group": "P-3m1", "cell": {"a": 7.522, "c": 9.224}, "sites": [["Sr", "3e", 0.5, 0, 0], ["Sr", "6i", 0.1731, 0.8269, 0.3236], ["In", "1a", 0, 0, 0], ["In", "2d", "1/3", "2/3", 0.6632], ["O", "2d", "1/3", "2/3", 0.1654]]}}, "notes_on_the_results": {"notes": ["The formation energy is relative to fcc Sr (ferromagnetic in r²SCAN, unlike the real metal; the moments lower it by about 8 meV per atom), tetragonal In and O₂ molecules.", "The relaxed crystal is itself among the listed phases, one from Alexandria."]}, "run_times": {"relaxation_and_ground_state": ["The learned potential PET-MAD, first guess at the structure, which DFT may not use (14 atoms): 10 s on 4 vCPUs (AMD EPYC).", "r²SCAN single point, 2 runs (14 atoms): 13 s (100 k-points, light settings) and 25 s (18 k-points, spin-polarised) on 4 vCPUs (AMD EPYC).", "r²SCAN single point, 13 runs (spin-polarised): from 10 s (14 atoms, 100 k-points, light settings) to 2.4 min (56 atoms, 48 k-points, light settings) on 16 vCPUs (AMD EPYC), summing to 7.7 min.", "r²SCAN relaxation (14 atoms, 100 k-points, spin-polarised, 4 steps): 22 s on 16 vCPUs (AMD EPYC).", "r²SCAN single point with band energies (28 atoms, 144 k-points, bands at 51 k-points, spin-polarised): 98 s on 16 vCPUs (AMD EPYC).", "Together these used 2.6 vCPU-hours."]}}